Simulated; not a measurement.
{"formula": "GaAl", "space_group": "C2/m", "property": "orbital make-up of the electronic states", "method": {"name": "r²SCAN, with Löwdin's projections of the states", "program": "our DFT code", "known_error": "In our tests on 61 crystals, our DFT code and VASP agreed within 0.05 eV on a centre and 1 point on a share nine times in ten, but another choice of orbitals often changes a share by 10 to 60% of itself, and typically moves a centre by 0.1 eV, or by 0.3 for an early metal's d and 0.7 for a metal's p."}, "notes": ["Our DFT code projects the states on free atoms' orbitals, made orthogonal by Löwdin's method, and our own script averages over energy, so counts and shares are approximate.", "A shell's centre is the mean energy of the middle 80% of its filled states, over all its element's atoms, and its marks are the means around their 10% and 90% points. Its count includes its share of the bonds, so a formally empty shell has one too.", "Energies are from the Fermi level, and states are counted down to −17 eV. A shell may have gaps between its marks, so its centre is a mean and needn't be a level. Weight in a distant band can pull a mark far out, and the centre too.", "Densities of states are of both spins, and are converged to about 5%, except beside narrow peaks and in dips. Those at the Fermi level are averaged over about 0.1 eV, so beside a steep edge they take in its tail.", "The rest of the states lies in shells that aren't named, such as most elements' outer s, or in no orbital, as between the atoms."], "values": {"filled_shells": {"Ga 4s": {"electrons_per_atom": 1.2, "centre_eV": -5.6, "lower_mark_eV": -10.6, "upper_mark_eV": -1.0}, "Ga 4p": {"electrons_per_atom": 2.0, "centre_eV": -4.6, "lower_mark_eV": -9.6, "upper_mark_eV": -0.9}, "Al 3p": {"electrons_per_atom": 1.9, "centre_eV": -4.83, "lower_mark_eV": -9.7, "upper_mark_eV": -1.0}}, "states_at_the_fermi_level_per_eV_per_atom": 0.39, "mean_states_per_eV_per_atom_in_ranges_from_the_fermi_level": {"−1.5 to 0 eV": 0.34, "−0.3 to 0 eV": 0.37, "0 to 0.3 eV": 0.39, "0 to 1.5 eV": 0.39}, "shares_at_the_fermi_level_percent": {"Al 3p": 30, "Ga 4p": 30, "Ga 4s": 17, "the rest": 22}, "states_at_the_fermi_level_per_eV_per_atom_of_its_element": {"Ga 4s": 0.13, "Ga 4p": 0.23, "Al 3p": 0.23}}, "structure": {"cell": {"a": 4.954, "b": 2.903, "c": 4.882, "beta": 109.35}, "sites": [["Ga", "2a", 0, 0, 0], ["Al", "2d", 0, 0.5, 0.5]], "relaxed_in": "r²SCAN", "starting_structure": "a calculated one from the Alexandria database"}, "ground_state": {"method": "r²SCAN", "program": "our DFT code", "energy_above_hull_meV_per_atom": 92, "magnetic_order": "none"}, "notes_on_the_results": {"notes": ["Within 1.5 eV of the Fermi level the density of states, per eV and atom and averaged over about 0.1 eV, is highest (0.42) at +0.80 eV. Within 1.5 eV of the Fermi level it is lowest (0.31) at −0.55 eV.", "The remaining notes are on the crystal's structure and ground state.", "The crystal's structure is within 0.1 Å of space group R-3m.", "The crystal's relaxation began in space group P-1 with 2 atoms in the primitive cell, and ended within 0.03 Å of the higher symmetry of space group C2/m."]}, "run_times": {"this_property": ["Our DFT code, r²SCAN single point with density of states (2 atoms, 1,568 k-points, 9,828-point k-mesh for the density of states): 12 s on 16 vCPUs (AMD EPYC)."]}}